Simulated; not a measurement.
{"formula": "Ti6NbMo2", "space_group": "P-3m1", "property": "a calculation that gave no result", "of": {"calculation": "magnetocrystalline anisotropy", "settings": {"functional": "r2SCAN", "self-consistent": false}}, "method": {"name": "magnetocrystalline anisotropy, for the crystal as relaxed in r²SCAN", "program": "dft"}, "caution": "The crystal's structure or ground state is in some doubt; see the notes after the results.", "structure": {"cell": {"a": 4.737, "c": 7.746}, "sites": [["Ti", "2c", 0, 0, 0.331], ["Ti", "2d", "1/3", "2/3", 0.1295], ["Ti", "2d", "1/3", "2/3", 0.766], ["Nb", "1a", 0, 0, 0], ["Mo", "2d", "1/3", "2/3", 0.4456]], "relaxed_in": "r²SCAN", "starting_structure": "a calculated one from the Alexandria database"}, "ground_state": {"method": "r²SCAN", "program": "dft", "energy_above_hull_meV_per_atom": 69, "magnetic_order": "ferrimagnetic"}, "notes_on_the_results": {"notes": ["The anisotropy is not settled, since the spins' response to spin–orbit coupling could not be solved.", "The remaining notes are on the crystal's structure and ground state.", "DFT often gives a metal weak moments that the real one lacks, so this one's may not be real."]}, "run_times": {"this_calculation": ["r²SCAN single point with force-theorem magnetic anisotropy, stopped by an error (9 atoms, 288 k-points, spin-polarised): 55 s on 16 vCPUs (Intel Xeon)."]}}